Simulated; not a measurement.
{"formula": "BaCdGaF7", "space_group": "C2/c", "property": "electric field gradients and quadrupole couplings", "method": {"name": "r²SCAN", "program": "dft", "known_error": "In our tests on 74 crystals, 83 quadrupole couplings of various elements lay typically 10% from the measured ones, and within 25% four times in five, though small ones can be far off."}, "notes": ["The gradients are for atoms at rest. Vzz is the tensor's principal value of largest size. A coupling is the size of eQVzz/h, for the isotope's tabulated quadrupole moment Q (Stone, IAEA, INDC(NDS)-0833, 2021). A site's number counts its element's sites in the structure's order.", "The remaining notes are on the crystal's structure and ground state.", "The gap of a halide in r²SCAN is typically 25 to 35% too narrow, by our tests."], "caution": "Some of these results are doubtful; see the notes after them.", "values": {"sites": {"Ba": {"Vzz_1e21_V_per_m2": 5.44, "asymmetry": 0.33, "isotope": "137Ba", "quadrupole_coupling_size_MHz": 31.1, "highest_NQR_line_MHz": 15.8}, "Cd1": {"Vzz_1e21_V_per_m2": -8.97, "asymmetry": 0.94}, "Cd2": {"Vzz_1e21_V_per_m2": -8.93, "asymmetry": 0.91}, "Ga": {"Vzz_1e21_V_per_m2": -2.2, "asymmetry": 0.82, "Vzz_axis": "towards a neighbouring F", "isotope": "69Ga", "quadrupole_coupling_size_MHz": 9.08, "highest_NQR_line_MHz": 5.02}, "F1": {"Vzz_1e21_V_per_m2": 8.24, "asymmetry": 0.6}, "F2": {"Vzz_1e21_V_per_m2": -6.48, "asymmetry": 0.89}, "F3": {"Vzz_1e21_V_per_m2": 9.06, "asymmetry": 0.55}, "F4": {"Vzz_1e21_V_per_m2": 8.65, "asymmetry": 0.25}, "F5": {"Vzz_1e21_V_per_m2": 6.22, "asymmetry": 0.6}, "F6": {"Vzz_1e21_V_per_m2": 6.39, "asymmetry": 0.28}, "F7": {"Vzz_1e21_V_per_m2": 7.76, "asymmetry": 0.27}}}, "structure": {"cell": {"a": 13.893, "b": 5.349, "c": 14.967, "beta": 91.69}, "sites": [["Ba", "8f", 0.1915, 0.464, 0.1241], ["Cd", "4a", 0, 0, 0], ["Cd", "4e", 0, 0.955, 0.25], ["Ga", "8f", 0.1224, 0.4879, 0.875], ["F", "8f", 0.0043, 0.3845, 0.6526], ["F", "8f", 0.0611, 0.1058, 0.1287], ["F", "8f", 0.089, 0.342, 0.4802], ["F", "8f", 0.1223, 0.2332, 0.2995], ["F", "8f", 0.1364, 0.196, 0.9507], ["F", "8f", 0.1607, 0.2785, 0.7777], ["F", "8f", 0.248, 0.0503, 0.595]], "relaxed_in": "r²SCAN", "starting_structure": "a measured one from the Crystallography Open Database"}, "ground_state": {"method": "r²SCAN", "program": "dft", "energy_above_hull_meV_per_atom": 1, "magnetic_order": "none"}, "notes_on_the_results": {"notes": ["By Löwdin's projections, Ga's p orbital along the axis of Vzz holds 0.39 electrons, and the two across it 0.38 each on average. These counts move charge from anions to cations, so they compare only between sites with like neighbours, and to about 0.03 electron. In our tests an imbalance of under 0.2 electron followed the gradient poorly.", "Where the asymmetry is near 1, Vzz's sign and axis say little."]}, "run_times": {"this_property": ["r²SCAN single point with electric field gradients (40 atoms, 80 k-points): 20 s on 16 vCPUs (AMD EPYC).", "r²SCAN single point (40 atoms, 80 k-points): 44 s on 16 vCPUs (AMD EPYC).", "Together these used 17 vCPU-minutes."]}}